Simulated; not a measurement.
{"formula": "C24H18Cu2I2N4O3", "space_group": "C2", "property": "orbital make-up of the electronic states", "method": {"name": "r²SCAN+rVV10, with Löwdin's projections of the states", "program": "our DFT code", "known_error": "In our tests on 61 crystals, our DFT code and VASP agreed within 0.05 eV on a centre and 1 point on a share nine times in ten, but another choice of orbitals often changes a share by 10 to 60% of itself, and typically moves a centre by 0.1 eV, or by 0.3 for an early metal's d and 0.7 for a metal's p."}, "notes": ["Our DFT code projects the states on free atoms' orbitals, made orthogonal by Löwdin's method, and our own script averages over energy, so counts and shares are approximate.", "A shell's centre is the mean energy of the middle 80% of its filled states, over all its element's atoms, and its marks are the means around their 10% and 90% points. Its count includes its share of the bonds, so a formally empty shell has one too.", "Energies are from the valence-band top, and states are counted down to −12 eV. A shell may have gaps between its marks, so its centre is a mean and needn't be a level. Weight in a distant band can pull a mark far out, and the centre too.", "The shares of the highest filled and the lowest empty state are means over any states that are degenerate with them. Those within 0.3 eV can differ, since a flatter band nearby can outweigh that state.", "The rest of the states lies in shells that aren't named, such as most elements' outer s, or in no orbital, as between the atoms. Most metals' empty p shells aren't projected on, so their neighbours' counts and shares take in part of that weight.", "These states are calculated without spin–orbit coupling, which would split I 5p.", "The remaining notes are on the crystal's structure and ground state.", "r²SCAN binds monovalent Cu in halides too weakly against divalent Cu and the metal, by 0.3 to 0.5 eV for each Cu atom in our tests against measurement. So it makes the real CuCl, CuBr and CuI unstable, and halides with less Cu too stable.", "r²SCAN+rVV10 puts Cu's and Ag's filled d levels too high, so such a compound's gap is typically 0.6 to 1.1 eV too narrow, and can close."], "caution": "Some of these results are doubtful; see the notes after them.", "values": {"filled_shells": {"N 2p": {"electrons_per_atom": 3.4, "centre_eV": -6.23, "lower_mark_eV": -10.3, "upper_mark_eV": -2.3}, "H 1s": {"electrons_per_atom": 0.6, "centre_eV": -7.01, "lower_mark_eV": -10.4, "upper_mark_eV": -4.4}, "Cu 3d": {"electrons_per_atom": 9.8, "centre_eV": -1.33, "lower_mark_eV": -3.2, "upper_mark_eV": -0.4}, "C 2p": {"electrons_per_atom": 2.6, "centre_eV": -5.84, "lower_mark_eV": -9.8, "upper_mark_eV": -2.0}, "O 2p": {"electrons_per_atom": 4.5, "centre_eV": -4.41, "lower_mark_eV": -8.2, "upper_mark_eV": -1.7}, "I 5p": {"electrons_per_atom": 5.5, "centre_eV": -3.06, "lower_mark_eV": -4.7, "upper_mark_eV": -0.5}}, "shares_within_0.3_eV_of_the_valence_band_top_percent": {"Cu 3d": 60, "I 5p": 32, "N 2p": 3, "C 2p": 2, "the rest": 3}, "shares_within_0.3_eV_of_the_conduction_band_bottom_percent": {"C 2p": 62, "N 2p": 24, "O 2p": 7, "Cu 3d": 2, "I 5p": 1, "the rest": 4}, "shares_of_the_highest_filled_state_percent": {"Cu 3d": 49, "I 5p": 49, "C 2p": 1, "the rest": 1}, "shares_of_the_lowest_empty_state_percent": {"C 2p": 62, "N 2p": 22, "O 2p": 8, "Cu 3d": 2, "I 5p": 1, "the rest": 4}}, "structure": {"cell": {"a": 31.136, "b": 4.059, "c": 8.848, "beta": 98.56}, "sites": [["N", "4c", 0.1059, 0, 0.6187], ["N", "4c", 0.1987, 0.5631, 0.237], ["H", "4c", 0.0077, 0.6583, 0.2894], ["H", "4c", 0.0391, 0.4168, 0.5349], ["H", "4c", 0.0604, 0.1053, 0.0832], ["H", "4c", 0.0897, 0.5744, 0.2151], ["H", "4c", 0.1089, 0.8744, 0.9093], ["H", "4c", 0.1327, 0.8896, 0.6755], ["H", "4c", 0.1492, 0.3613, 0.0828], ["H", "4c", 0.1878, 1.0008, 0.5515], ["H", "4c", 0.2428, 0.7831, 0.4039], ["Cu", "4c", 0.2442, 0.4677, 0.1034], ["C", "4c", 0.0174, 0.4808, 0.7519], ["C", "4c", 0.0237, 0.394, 0.9051], ["C", "4c", 0.044, 0.3507, 0.6544], ["C", "4c", 0.0565, 0.176, 0.9636], ["C", "4c", 0.0774, 0.1353, 0.7117], ["C", "4c", 0.0835, 0.0491, 0.8665], ["C", "4c", 0.0976, 0.9514, 0.465], ["C", "4c", 0.1234, 0.621, 0.2609], ["C", "4c", 0.1338, 0.8024, 0.3951], ["C", "4c", 0.1564, 0.5032, 0.1873], ["C", "4c", 0.1776, 0.8554, 0.4497], ["C", "4c", 0.2086, 0.7339, 0.3674], ["O", "2a", 0, 0.5618, 0], ["O", "4c", 0.0636, 0.0256, 0.3835], ["I", "4c", 0.2013, 0.484, 0.8271]], "relaxed_in": "r²SCAN+rVV10", "starting_structure": "a measured one from the Crystallography Open Database"}, "ground_state": {"method": "r²SCAN+rVV10", "program": "our DFT code", "energy_above_hull_meV_per_atom": 227, "magnetic_order": "none"}, "notes_on_the_results": {"notes": ["What a shell has below the lowest energy that is counted, as in the 2s bands of N, O and F, is left out, so its count can be short. That limit may run through a band here, so the marks and centres of N 2p and H 1s may depend on it.", "The remaining notes are on the crystal's structure and ground state.", "Its volume ends 5% smaller than in the measured structure from which it began. The calculation leaves out thermal and zero-point expansion."]}, "run_times": {"this_property": ["Our DFT code, r²SCAN+rVV10 single point with density of states (53 atoms, 108 k-points, 1,372-point k-mesh for the density of states): 14 min on 16 vCPUs (AMD EPYC)."]}}